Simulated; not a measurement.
{"formula": "CsLiCeBr5", "space_group": "C2/c", "property": "effective masses", "method": {"name": "r²SCAN+U without spin–orbit coupling or phonons, as the bare bands' conductivity masses, averaged over each edge's carriers at 300 K", "program": "The DFT code and BoltzTraP2 26.3.1", "known_error": "Our tests don't cover masses that fail their checks, or that are from a gap under 0.1 eV."}, "notes": ["Carrier masses, by BoltzTraP2 on the DFT code's bands in r²SCAN+U without spin–orbit coupling, whose gap is 2.12 eV. They are averaged over the carriers in all of a band edge's valleys at 300 K, with one relaxation time. Below, k is in the reciprocal axes of the conventional cell. The figures in these notes are only a guide, and aren't given as values.", "Values are capped at 50 mₑ. A heavier mass is only rough, and the interpolation's noise can make it far too light.", "These masses can depend strongly on the U, and with the same U two codes differed by a quarter in one of our tests. Real carriers in such a crystal may hop as small polarons, which are left out.", "The remaining notes are on the crystal's structure and ground state.", "In our tests on UO₂, CeO₂ and CeF₃, the gap in r²SCAN+U was about 1 to 3 eV too narrow (against the measured gaps in Chen and Kaltsoyannis, J. Phys. Chem. C 126, 11426, 2022; Lukens et al., Chemical Science, 2023; and Itoh et al., Journal of Luminescence, 2009).", "r²SCAN+U can choose the wrong magnetic order, or give one to a crystal that really has none."], "caution": "Some of these results are doubtful; see the notes after them.", "values": {"electron_mass_mₑ": null, "hole_mass_mₑ": null}, "structure": {"cell": {"a": 9.684, "b": 13.071, "c": 10.9, "beta": 112.55}, "sites": [["Cs", "4e", 0, 0.3504, 0.25], ["Li", "4e", 0, 0.6921, 0.25], ["Ce", "4a", 0, 0, 0], ["Br", "4e", 0, 0.079, 0.25], ["Br", "8f", 0.1048, 0.2031, 0.6074], ["Br", "8f", 0.1944, 0.4257, 0.9252]], "relaxed_in": "r²SCAN+U (U = 1 eV on Ce)", "starting_structure": "a calculated one from the Alexandria database"}, "ground_state": {"method": "r²SCAN+U", "program": "dft", "energy_above_hull_meV_per_atom": 42, "magnetic_order": "antiferromagnetic", "kind_of_order_is_decided_in_this_method": false}, "notes_on_the_results": {"notes": ["Electrons, whose edge lies at the zone-boundary point k = (0.5, 0.5, −0.5): 52 mₑ at 2° from c, 260 along b and 550 at 2° from the normal to the bc plane, with a harmonic mean of 120. Their band comes within 0.02 eV of that edge at the zone-boundary point k = (0.5, 0.5, −0.5), where the gap counts as direct. Their density-of-states mass, with all bands and valleys, is 24.5 mₑ. At the edge's own wavevector, the next band of its spin lies 0.04 eV higher. Among the states within 0.1 eV of the edge, that vertical distance falls to about 0.02 eV.", "Holes, whose edge lies at the zone-boundary point k = (0.5, 0.5, 0): over 100000 mₑ in all directions. Their band comes within 0.02 eV of that edge at the zone-boundary point k = (0.5, 0.5, −0.5), where the gap counts as direct. Their density-of-states mass, with all bands and valleys, is 24.6 mₑ. At the edge's own wavevector, the next band of its spin lies 1.33 eV lower. Among the states within 0.1 eV of the edge, that vertical distance falls to about 1.29 eV.", "The interpolation failed our checks on a uniform k-mesh of 100 points, so these masses are from one of 14,400, with any finer points near the band edges.", "These masses aren't settled, since they fail our usual checks: the holes' interpolated slopes are too far from the calculated ones.", "The remaining notes are on the crystal's structure and ground state.", "The magnetic order is undecided, since the lowest states are too close to rank with confidence.", "The gap depends on the order: in r²SCAN+U and on the same k-points, another state, with a net moment of 1.0 μB per formula unit, has a gap that is 0.05 eV narrower."]}, "run_times": {"this_property": ["r²SCAN+U single point with band energies, 54 runs (16 atoms, 63 k-points, spin-polarised): from 62 s (bands at 1 k-point) to 11 min (bands at 511 k-points) on 16 vCPUs, summing to 4.2 h.", "BoltzTraP2, band interpolation and Boltzmann transport, 4 runs (16 atoms, 8 bands): from 4 s (51 irreducible k-points) to 25 s (1,883 irreducible k-points) on 4 vCPUs, summing to 39 s.", "BoltzTraP2, band interpolation and Boltzmann transport, 2 runs (16 atoms, 8 bands): 2.2 min (5,688 irreducible k-points) and 9.1 min (8,701 irreducible k-points) on 32 vCPUs (AMD EPYC).", "Together these used 73 vCPU-hours."]}}